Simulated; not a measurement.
{"formula": "Ca3BiAs", "space_group": "Pmmn", "property": "Raman spectrum", "method": {"name": "harmonic modes at Γ, from force constants by displacements in r²SCAN+rVV10, and Born charges and Raman tensors by perturbation theory in r²SCAN, with Placzek's formula for a powder's areas at 532 nm and 300 K, off resonance", "program": "The DFT code, with our own scripts for the modes, their symmetries and their areas", "known_error": "In our tests on 40 insulators, half of 110 measured Raman lines were met within 1.4%, and nine in ten within 7%; the line of largest area was the one that is measured strongest in 8 of 10 crystals (whose spectra we took from memory), and no efficiency was set against a measured one."}, "notes": ["Strongest means of largest area. Widths aren't calculated, and a narrow line may stand taller.", "Only a few kinds of bond are examined in naming a mode's motion, so it may also stretch others.", "The vibrations are calculated without spin–orbit coupling, which can shift them with such heavy atoms.", "The remaining notes are on the crystal's structure and ground state.", "Without spin–orbit coupling, the gap in r²SCAN+rVV10 of a compound of Pb, Bi or Po can be far wider than the real one, as it is in PbTe and Bi₂Te₃.", "With spin–orbit coupling a gap in r²SCAN+rVV10 is usually too narrow, so it needn't be nearer the real one than the gap without."], "caution": "Some of these results are doubtful; see the notes after them.", "values": {"lines_allowed_by_symmetry": 15, "strongest_line_cm-1": 240, "strongest_line_percent_of_area": 35, "strongest_line_efficiency_1e-9_per_cm_per_sr": 2400, "total_efficiency_1e-9_per_cm_per_sr": 6800, "lines": [{"frequency_cm-1": 47, "symmetry": "B3g", "area_percent_of_strongest": null, "kinetic_energy_and_motion": "Bi 78%, Ca 19%; stretches Ca–Bi"}, {"frequency_cm-1": 60, "symmetry": "Ag", "area_percent_of_strongest": 48, "kinetic_energy_and_motion": "Bi 89%"}, {"frequency_cm-1": 70, "symmetry": "B3g", "area_percent_of_strongest": 40, "kinetic_energy_and_motion": "Ca 87%; stretches Ca–Bi"}, {"frequency_cm-1": 70, "symmetry": "B2g", "area_percent_of_strongest": "<1", "kinetic_energy_and_motion": "Bi 90%"}, {"frequency_cm-1": 103, "symmetry": "B2g", "area_percent_of_strongest": "<1", "kinetic_energy_and_motion": "As 72%, Ca 27%"}, {"frequency_cm-1": 117, "symmetry": "B3g", "area_percent_of_strongest": 4, "kinetic_energy_and_motion": "Ca 63%, As 28%"}, {"frequency_cm-1": 135, "symmetry": "Ag", "area_percent_of_strongest": 54, "kinetic_energy_and_motion": "As 80%"}, {"frequency_cm-1": 156, "symmetry": "B3g", "area_percent_of_strongest": "<1", "kinetic_energy_and_motion": "Ca 56%, As 44%; stretches Ca–As"}, {"frequency_cm-1": 156, "symmetry": "B1g", "area_percent_of_strongest": 3, "kinetic_energy_and_motion": "Ca 100%; stretches Ca–Bi and Ca–As"}, {"frequency_cm-1": 175, "symmetry": "B2g", "area_percent_of_strongest": "<1", "kinetic_energy_and_motion": "Ca 75%, As 24%; stretches Ca–As"}, {"frequency_cm-1": 178, "symmetry": "B3g", "area_percent_of_strongest": 15, "kinetic_energy_and_motion": "Ca 76%, As 24%; stretches Ca–As"}, {"frequency_cm-1": 192, "symmetry": "Ag", "area_percent_of_strongest": 6, "kinetic_energy_and_motion": "Ca 99%; stretches Ca–As"}, {"frequency_cm-1": 197, "symmetry": "Ag", "area_percent_of_strongest": 7, "kinetic_energy_and_motion": "Ca 91%; stretches Ca–Bi and Ca–As"}, {"frequency_cm-1": 197, "symmetry": "B2g", "area_percent_of_strongest": 8, "kinetic_energy_and_motion": "Ca 89%; stretches Ca–Bi"}, {"frequency_cm-1": 240, "symmetry": "Ag", "area_percent_of_strongest": 100, "kinetic_energy_and_motion": "Ca 90%; stretches Ca–As and Ca–Bi"}], "optical_modes_by_where_symmetry_allows_them": {"Raman": "5Ag + B1g + 4B2g + 5B3g", "infrared": "4B1u + 4B2u + 3B3u", "neither Raman nor infrared": "Au"}, "mean_electronic_permittivity": 9.16}, "structure": {"origin_choice": 2, "cell": {"a": 4.583, "b": 7.231, "c": 9.14}, "sites": [["Ca", "2a", 0.25, 0.25, 0.0728], ["Ca", "4e", 0.25, 0.0098, 0.6611], ["Bi", "2b", 0.25, 0.75, 0.1514], ["As", "2a", 0.25, 0.25, 0.3951]], "relaxed_in": "r²SCAN+rVV10", "starting_structure": "a calculated one from the Alexandria database"}, "ground_state": {"method": "r²SCAN+rVV10", "program": "dft", "energy_above_hull_meV_per_atom": 0, "magnetic_order": "none"}, "notes_on_the_results": {"notes": ["Its lines under 50 cm⁻¹ aren't counted among the strongest, in the shares or in the efficiencies. They lie close to the laser's own line, and their areas go nearly as the inverse square of an unsure frequency. As calculated, and in percent of the strongest line above 50 cm⁻¹, the area is 10 at 47 cm⁻¹.", "In the vibration at 240 cm⁻¹, with the largest move of an atom taken as 0.1 Å, the first-order changes of length include −0.06 to +0.14 Å for Ca–As (2.95 to 3.01 Å long, and changing most at 2.95) and −0.07 to +0.02 Å for Ca–Bi (3.07 to 3.69 Å long, and changing most at 3.07).", "For the three strongest lines above 50 cm⁻¹, the sites with at least 15% of the kinetic energy are: Ca2 (51%) and Ca1 (39%) in the Ag line at 240 cm⁻¹; As (80%) in the Ag line at 135 cm⁻¹; Bi (89%) in the Ag line at 60 cm⁻¹. An element's sites are numbered in the structure's order.", "With a least direct gap of only 0.96 eV in r²SCAN+rVV10, the Raman strengths are rough, and in our test a gap of 1.2 eV gave ZnO the wrong strongest line. They grow fast as a gap narrows, so any error in the gap shows in them, and a laser of 2.33 eV that is near the real gap, or above it, gives other strengths, by resonance.", "The polar mode at 29 cm⁻¹ is so soft that a small error in the forces would move it far.", "A separate calculation of its harmonic spectrum, by frozen waves, found no imaginary mode at its own wavevectors."]}, "run_times": {"this_property": ["r²SCAN+rVV10 finite-difference Γ-point phonons with their ground state, 2 runs (10 atoms): 54 s (90 k-points) and 2.5 min (280 k-points) on 16 vCPUs (AMD EPYC).", "r²SCAN DFPT permittivity and Born charges with their ground state (10 atoms, 90 k-points, further k-points of its own for the field's response): 61 s on 16 vCPUs (AMD EPYC).", "r²SCAN DFPT Raman tensors and χ⁽²⁾ with their ground state (10 atoms, 60 k-points, 350-point k-mesh for the density and further k-points of its own for the field's response): 7.5 min on 16 vCPUs (Intel Xeon).", "Together these used 3.2 vCPU-hours."]}}